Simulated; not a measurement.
{"material": "amorphous Si₆₀Al₂₆Y₈La₆ oxynitride with 6% N", "family": "silicate, aluminate and oxynitride glasses", "design": {"Al": 26, "Mg": 0, "Sr": 0, "La": 6, "Y": 8, "Sc": 0, "Ta": 0, "Ti": 0, "nitrogen": 6}, "nominal_atomic_percent": {"Si": 21.84, "Al": 9.46, "Y": 2.91, "La": 2.18, "O": 59.79, "N": 3.82}, "method": "A learned potential (a NEP fitted to r²SCAN) cooled 16 melts of about 401 atoms from 3834 K at 7 K/ps in LAMMPS. Anions were kept from pairing in the melts, and any percentage of N in the name is of the anions. The densities and neighbours are the potential's, at 300 K, over the 16 that stayed amorphous. The mean coordination counts the anions around a cation, which lie within 2.4 Å of Al, 3.2 Å of La, 2.1 Å of Si and 3 Å of Y, or 0.1 Å more for nitrogen. The neighbours are counted in the same way. The rest are means over small cells, which the potential quenched faster. r²SCAN in the DFT code relaxed the atoms without spin, in a cell whose volume the potential had set, and HSE06 was run on the result. A gap lies between a cell's highest filled and lowest empty levels at Γ, so tail and defect states count. The formation energy is from the elements' crystals and O₂ and N₂ molecules, with no correction. The quench is many orders of magnitude faster than any real melt's, and the glass has no hydrogen or pores, so a deposited film may be denser or lighter. This composition may crystallise, unmix or lose nitrogen when it is really melted.", "check_against_measurements": {"summary": "This method's density was compared with 56 measurements on bulk silicate, aluminate and oxynitride glasses, of which 23 were new after the potential's last refit. It was 4% low on average and 11% low at worst, in the only glass with Ta, and a change between two glasses was off by 3.7% (root mean square). Only one glass had Ti, and every one with nitrogen also had Mg, Sr, Sc, Y or La. The number density is the same quantity over the known mean mass, so it has the same errors. No deposited film was compared, and nor was any gap, formation energy or coordination number.", "properties": {"density": {"bar": "met", "least_change_taken_as_resolved": "8%"}, "number density": {"bar": "met", "least_change_taken_as_resolved": "8%"}}}, "density_g_per_cm3": {"mean": 2.928, "standard_error": 0.009}, "atoms_per_nm3": {"mean": 72.234, "standard_error": 0.226}, "mean_coordination": {"mean": 4.425, "standard_error": 0.014}, "formation_energy_ev_per_atom": {"mean": -2.945, "standard_error": 0.012}, "r2scan_gap_ev": {"mean": 4.128, "standard_error": 0.131}, "hse06_gap_ev": {"mean": 5.247, "standard_error": 0.098}, "each_glass_density_g_per_cm3": [2.937, 2.909, 2.934, 2.915, 2.929, 2.903, 2.891, 2.965, 2.988, 2.935, 3.012, 2.912, 2.927, 2.89, 2.9, 2.903], "neighbours": {"Al": {"O": {"number": 3.926, "distance_angstrom": 1.793}, "N": {"number": 0.242, "distance_angstrom": 1.869}}, "La": {"O": {"number": 6.736, "distance_angstrom": 2.613}, "N": {"number": 0.314, "distance_angstrom": 2.6}}, "Si": {"O": {"number": 3.628, "distance_angstrom": 1.635}, "N": {"number": 0.376, "distance_angstrom": 1.717}}, "Y": {"O": {"number": 6.171, "distance_angstrom": 2.397}, "N": {"number": 0.273, "distance_angstrom": 2.444}}}, "small_cells": {"asked": 6, "relaxed": 6, "with_hse06": 6, "whose_relaxation_ended_early": 0, "with_crystalline_order": 0}, "run_times": ["a learned potential's quench at 7 K/ps in LAMMPS, 4 melts to a run, 4 runs (399 to 401 atoms): 3,789 to 5,169 s each on 4 vCPUs (AMD EPYC).", "a learned potential's quench of 6 small cells in LAMMPS (77 atoms): 306 s on 4 vCPUs (AMD EPYC).", "r²SCAN relaxation, 6 runs (77 to 82 atoms): 21 to 100 s each on 16 vCPUs (AMD EPYC, Intel Xeon).", "r²SCAN single point, 6 runs (77 to 82 atoms): 6 to 12 s each on 16 vCPUs (AMD EPYC).", "HSE06 single point, 6 runs (77 to 82 atoms): 15 to 32 s each on 16 vCPUs (AMD EPYC, Intel Xeon)."]}